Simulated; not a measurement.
{"formula": "ErCo2Si2", "space_group": "I4/mmm", "property": "plasma frequency and Fermi velocity", "method": {"name": "r²SCAN", "program": "Our DFT code and BoltzTraP2 26.3.1", "known_error": "In our tests on 28 metals, its plasma frequencies missed the measured ones by 13% in the median and were mostly too high, most of all in the magnets Fe and FeSn, at 1.7 and 2.6 times the measured."}, "notes": ["BoltzTraP2 interpolated the bands from 264 irreducible k-points. The sums over the Fermi surface are at 300 K, without spin–orbit coupling. The plasma frequency is Drude's, unscreened. All electrons are taken to have one mean free path λ, which isn't calculated. Correlations that make electrons heavier are left out.", "The remaining notes are on the crystal's structure and ground state.", "Er is calculated as trivalent, with its 4f electrons held in the core, so their moment and levels are left out. Its PAW file is pslibrary's, regenerated with an added f projector that was set by agreement with VASP."], "structure": {"cell": {"a": 3.828, "c": 9.656}, "sites": [["Er", "2a", 0, 0, 0], ["Co", "4d", 0, 0.5, 0.25], ["Si", "4e", 0, 0, 0.3718]], "relaxed_in": "r²SCAN", "starting_structure": "a measured one from the Crystallography Open Database"}, "values": {"plasma_frequency_eV": 4.07, "rms_fermi_velocity_1e5_m_per_s": 4.7, "resistivity_times_mean_free_path_1e-16_ohm_m2": 15.0, "lowest_plasma_frequency_eV": 3.48, "highest_plasma_frequency_eV": 5.04, "resistivity_times_mean_free_path_along_best_axis_1e-16_ohm_m2": 10.9, "resistivity_times_mean_free_path_along_worst_axis_1e-16_ohm_m2": 18.5}, "ground_state": {"method": "r²SCAN", "program": "our DFT code", "energy_above_hull_meV_per_atom": 0, "magnetic_order_without_4f_moments": "none"}, "notes_on_the_results": {"notes": ["The plasma frequency is 3.48 eV in the ab plane and 5.04 along c, with a root mean square of 4.07. On their own k-mesh, these sums have 0.41 states per eV and atom at the Fermi level.", "The resistivity times λ is 18.5 × 10⁻¹⁶ Ω m² in the ab plane and 10.9 along c, with a harmonic mean of 15.0."]}, "run_times": {"this_property": ["Our DFT code, r²SCAN single point with band energies, 3 runs (5 atoms, 600 k-points): from 8 s (bands at 100 k-points) to 13 s (bands at 264 k-points) on 4 vCPUs (AMD EPYC), summing to 31 s.", "BoltzTraP2, band interpolation and Boltzmann transport, 2 runs (5 atoms, 6 bands): 4 s (100 irreducible k-points) and 5 s (264 irreducible k-points) on 4 vCPUs (AMD EPYC).", "Together these used 2.7 vCPU-minutes."]}}